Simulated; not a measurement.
{"step": "CH3CH2C(O)CHCCHC* → CH3CH2C(O)CHCCC* + H*", "face": "Ir(211)", "about": "Part of a network of reactions for the thermal atomic layer deposition of Ir on itself. The slab was cut from the crystal at rev-vdW-DF2's lattice (a = 3.859 Å), and is 8.5 Å thick, with its lowest 50% of atoms held. It has (111) terraces three atoms wide, between (100) steps. In rev-vdW-DF2's tests of this slab with Cl, CO and an adatom, a finer k-mesh than the energies' moved an energy of adsorption by up to 0.008 eV (0.4%), a wider cell (where the site was the same) by 0.009 eV (0.5%), and more held layers by 0.02 eV (1.2%), where the percentages are of those energies' mean size.", "method": "Plane-wave PAW DFT in our DFT code. rev-vdW-DF2 made the structures and vibrations, from starts that learned potentials proposed, and r²SCAN+rVV10, optB88-vdW and RPBE are single points on those structures. optB88-vdW is close kin to rev-vdW-DF2, so their agreement shows little, and RPBE has no dispersion, so it binds large fragments too weakly. A star marks what is adsorbed. Each fragment is alone in its cell on a clean face, where a film that grows is crowded and rough. Energies are electronic, with no zero-point energy unless they say so. The slab is Ir72, with its lowest 36 atoms held, in a cell of 1.09 nm² by 27.5 Å, with a dipole correction. Its k-mesh is 2×2 shifted for structures and 3×3 shifted for energies, which are extrapolated from a Gaussian smearing of 0.2 eV. Each energy had a search for lower electronic states. rev-vdW-DF2's also tested for a magnet, and the other methods have spin only where it found one. Wavenumbers are with the slab held still, so by the reduced mass the stretch of a bond to one of its atoms is too low, by up to about half where that atom is much the lighter. Reactants and products are each at their lowest found, and apart, from runs that aren't among those timed here. Atoms count as bonded within 1.22 times the sum of their covalent radii plus 0.1 Å, and hollows of different stacking aren't told apart.", "search": "The learned potential PET-MAD began 18 scans and 40 guesses with the bonds half made, and refined the lowest, which it also tried at 24 other places. Another learned potential climbed from 32 copies of the lowest tops. DFT tried 2 of the lowest paths, and a lower one may exist. Moves between sites and conformers are taken to be faster than the step. One calculator jumped between all these structures, which is the likely cause of any warning on its trajectory's energy.", "known_errors": ["Against 15 barriers of small molecules on Ru, Rh, Ir and NiAl, derived from measurements (three are those of functionals that match molecular beams, one of them RPBE), the mean absolute error was 0.41 eV (46% of the mean size) in rev-vdW-DF2, 0.50 (55%) in r²SCAN+rVV10, 0.35 (39%) in optB88-vdW and 0.16 (18%) in RPBE. On average rev-vdW-DF2 put the 7 from the gas 0.56 eV (77%) too low, the 5 splittings on the surface 0.29 eV (31%) too low and the 3 recombinations 0.28 eV (22%) too high. In rev-vdW-DF2, 29 differences between them of over 0.2 eV (0.87 on average) were 58% off, and 86% had the right sign. So rev-vdW-DF2 missed our pass mark (0.2 eV and 25%, with differences under 50% off and 85% right in sign). RPBE met it. Trends between faces are barely tested. No measured case had a halogen, a precursor or a large ligand, or was on Mo or a silicide.", "A random 162 steps were searched again on PET-MAD alone, about three times as hard and from another seed. In rev-vdW-DF2 its top was over 0.1 eV lower (about 14% of a typical barrier) in 24, and that much higher in 11. Only 10 of the lower ones were converged saddles that lead to the products, and those were at most 0.5 eV lower.", "As a test of the program alone, VASP made r²SCAN+rVV10 single points on the same structures for 1099 steps of smaller fragments without spin. Its barriers differed from our DFT code's by a mean 0.004 eV (0.6% of their mean size), and by at most 0.03."], "outcome": "The top is a saddle that was converged on DFT's forces, with a negative curvature along its mode. DFT relaxations from its two sides gave the structures before and after it. Those could stop at 0.05 eV/Å, so either may be a shelf and no true minimum.", "top_above_the_reactants_eV": {"rev-vdW-DF2": 1.01, "r²SCAN+rVV10": 1.11, "optB88-vdW": 1.02, "RPBE": 0.88, "range": "0.23 eV, 23% of their mean size (0.10 eV without RPBE)"}, "reaction_energy_eV": {"rev-vdW-DF2": 0.17, "r²SCAN+rVV10": 0.19, "optB88-vdW": 0.17, "RPBE": 0.02, "range": "0.17 eV, 124% of their mean size (0.02 eV without RPBE)", "signs": "too near zero to tell"}, "rates": {"about": "By transition-state theory, at kT/h over the highest in free energy of the top and the two sides, with no tunnelling, diffusion or count of equivalent paths. Where two fragments meet, a constant is per site, and is to be multiplied by both coverages. The adsorbate's atoms vibrate harmonically on a rigid slab, with imaginary modes and those under 50 cm⁻¹ raised to that, which understates the entropy of what is loosely bound.", "°C": [200, 300, 400], "forward": {"rev-vdW-DF2_zero_point_change_to_the_top_eV": -0.17, "rev-vdW-DF2_prefactor_over_the_top_at_300_°C_per_s": "2.8e+13", "log10_rate_constant_per_s": {"rev-vdW-DF2": [4.3, 6.0, 7.2], "r²SCAN+rVV10": [3.2, 5.1, 6.4], "optB88-vdW": [4.2, 5.9, 7.1], "RPBE": [5.7, 7.2, 8.2], "range": [2.5, 2.1, 1.8], "range_without_RPBE": [1.1, 0.9, 0.8]}}, "backward": {"rev-vdW-DF2_zero_point_change_to_the_top_eV": -0.02, "rev-vdW-DF2_prefactor_over_the_top_at_300_°C_per_s": "9.0e+12", "log10_rate_constant_per_s": {"rev-vdW-DF2": [4.1, 5.7, 6.8], "r²SCAN+rVV10": [3.3, 5.0, 6.2], "optB88-vdW": [4.1, 5.7, 6.8], "RPBE": [4.0, 5.6, 6.7], "range": [0.8, 0.7, 0.6], "range_without_RPBE": [0.8, 0.7, 0.6]}}}, "in_rev-vdW-DF2": {"apart": {"CH3CH2C(O)CHCCHC*": "C to 3 Ir; C to 1 Ir (×2); C to 2 Ir; O to 1 Ir", "CH3CH2C(O)CHCCC*": "C to 3 Ir; C to 2 Ir; C to 1 Ir; O to 1 Ir", "H*": "H to 2 Ir"}, "along_the_path": {"before": {"eV_against_the_top_on_the_structures_mesh": -0.8, "parting_C2–H3_Å": 1.1, "bonded": "C to 3 Ir; C to 1 Ir (×2); O to 1 Ir"}, "top": {"eV_against_the_top_on_the_structures_mesh": 0.0, "parting_C2–H3_Å": 1.53, "bonded": "C to 3 Ir; C to 2 Ir; H to 1 Ir; C to 1 Ir; O to 1 Ir"}, "after": {"eV_against_the_top_on_the_structures_mesh": -0.8, "parting_C2–H3_Å": 2.97, "bonded": "C to 3 Ir; C to 2 Ir; H to 2 Ir; C to 1 Ir; O to 1 Ir"}}, "at_the_top": {"bonds_to_the_slab_Å": {"C1–Ir(s)": [2.02, 2.02, 2.07], "C2–Ir(s)": [2.18, 2.2], "H3–Ir(s)": [1.69], "C4–Ir(s)": [1.95], "O8–Ir(s)": [2.02]}, "own_bonds_Å": {"C1–C2": 1.46, "C2–C4": 1.43, "C4–C5": 1.37, "C5–C7": 1.42, "C7–O8": 1.29, "C7–C9": 1.51, "C9–C12": 1.54}, "bader_charge_e": -0.78, "bader_charges_e": {"C1": -0.35, "C2": -0.15, "C4": -0.15, "C5": 0.02, "C7": 0.73, "O8": -1.06, "C9": 0.05, "C12": 0.03}, "work_function_eV": {"clean": 5.53, "with_it": 4.68}, "d_band_centre_of_the_bonded_atoms_when_clean_eV": -2.07, "largest_move_of_a_slab_atom_Å": 0.17, "wavenumbers_cm-1": "941i 28 43 96 130 175 200 251 289 302 376 406 444 476 509 569 580 616 630 678 781 793 890 931 973 1032 1056 1116 1167 1227 1279 1336 1361 1381 1427 1441 1451 1531 1778 2941 2953 2995 3016 3022 3058", "structure_Å": "C1 0.00 0.00 0.08; C2 -0.78 -0.85 0.98; H3 -0.04 -2.06 1.55; C4 -1.94 -0.37 1.67; C5 -2.23 0.54 2.66; H6 -1.44 0.80 3.38; C7 -3.45 1.24 2.79; O8 -4.47 1.14 2.00; C9 -3.61 2.28 3.86; H10 -2.86 2.14 4.64; H11 -4.61 2.16 4.31; C12 -3.50 3.69 3.24; H13 -3.63 4.46 4.02; H14 -2.51 3.84 2.78; H15 -4.26 3.84 2.47; Ir(s) -1.31 0.71 -1.36; Ir(s) 0.91 -1.09 -1.36; Ir(s) 1.17 1.52 -0.55; Ir(s) -2.77 -1.09 0.07; Ir(s) -0.52 -2.83 0.13; Ir(s) -4.81 0.64 0.07"}}, "run_times": ["a search for a fragment's poses with the learned potential PET-MAD (87 atoms): 1,756 s on 16 vCPUs (Intel Xeon).", "a search for a step's saddles with the learned potential PET-MAD (87 atoms): 587 s on 16 vCPUs (AMD EPYC).", "rev-vdW-DF2 search for a saddle and its ends in our DFT code, with the learned potential PET-MAD choosing the steps, 2 runs (87 atoms): 533 to 605 s each on 16 vCPUs (AMD EPYC).", "rev-vdW-DF2 relaxation of a slab in our DFT code (72 atoms): 37 s on 16 vCPUs (AMD EPYC).", "rev-vdW-DF2 single point on a slab in our DFT code, with a search for lower electronic states, 3 runs (72 to 87 atoms): 43 to 546 s each on 16 vCPUs (AMD EPYC, Intel Xeon).", "r²SCAN+rVV10 single point on a slab in our DFT code, with a search for lower electronic states, 2 runs (72 to 87 atoms): 296 to 302 s each on 16 vCPUs (AMD EPYC, Intel Xeon).", "optB88-vdW single point on a slab in our DFT code, with a search for lower electronic states, 2 runs (72 to 87 atoms): 76 to 150 s each on 16 vCPUs (AMD EPYC, Intel Xeon).", "RPBE single point on a slab in our DFT code, with a search for lower electronic states, 2 runs (72 to 87 atoms): 53 to 126 s each on 16 vCPUs (AMD EPYC, Intel Xeon).", "searches for saddles and their ends with a learned potential, and not DFT (87 atoms): 22 s on one shared H100.", "rev-vdW-DF2 force constants of an adsorbate by finite differences in our DFT code, 3 runs (87 atoms): 544 to 1,203 s each on 16 vCPUs (AMD EPYC, Intel Xeon)."]}